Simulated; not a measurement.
{"formula": "Ba2B5O9(OH)", "space_group": "P2_1/c", "property": "electric field gradients and quadrupole couplings", "method": {"name": "r²SCAN", "program": "dft", "known_error": "In our tests on 74 crystals, 83 quadrupole couplings of various elements lay typically 10% from the measured ones, and within 25% four times in five, though small ones can be far off."}, "notes": ["The gradients are for atoms at rest. Vzz is the tensor's principal value of largest size. A coupling is the size of eQVzz/h, for the isotope's tabulated quadrupole moment Q (Stone, IAEA, INDC(NDS)-0833, 2021). A site's number counts its element's sites in the structure's order.", "Our tests had no ²H. Where water or a CH₃, NH₃ or NH₄ group turns, a measured coupling is an average, and can be far smaller.", "The remaining notes are on the crystal's structure and ground state.", "The gap in r²SCAN is typically 20 to 30% too narrow, by our tests."], "values": {"sites": {"Ba1": {"Vzz_1e21_V_per_m2": -7.31, "asymmetry": 0.58, "isotope": "137Ba", "quadrupole_coupling_size_MHz": 41.7, "highest_NQR_line_MHz": 22.0}, "Ba2": {"Vzz_1e21_V_per_m2": -9.42, "asymmetry": 0.65, "isotope": "137Ba", "quadrupole_coupling_size_MHz": 53.7, "highest_NQR_line_MHz": 28.7}, "H": {"Vzz_1e21_V_per_m2": 4.47, "asymmetry": 0.04, "isotope": "2H", "quadrupole_coupling_size_MHz": 0.309, "highest_NQR_line_MHz": 0.235}, "B1": {"Vzz_1e21_V_per_m2": 0.78, "asymmetry": 0.35, "Vzz_axis": "towards a neighbouring O", "isotope": "11B", "quadrupole_coupling_size_MHz": 0.766, "highest_NQR_line_MHz": 0.391}, "B2": {"Vzz_1e21_V_per_m2": 0.36, "asymmetry": 0.55, "Vzz_axis": "at 81° to its shortest bond (to O)", "isotope": "11B", "quadrupole_coupling_size_MHz": 0.354, "highest_NQR_line_MHz": 0.186}, "B3": {"Vzz_1e21_V_per_m2": 0.84, "asymmetry": 0.25, "Vzz_axis": "at 83° to its shortest bond (to O)", "isotope": "11B", "quadrupole_coupling_size_MHz": 0.826, "highest_NQR_line_MHz": 0.418}, "B4": {"Vzz_1e21_V_per_m2": 2.56, "asymmetry": 0.27, "Vzz_axis": "at 89° to its shortest bond (to O)", "isotope": "11B", "quadrupole_coupling_size_MHz": 2.51, "highest_NQR_line_MHz": 1.27}, "B5": {"Vzz_1e21_V_per_m2": 2.49, "asymmetry": 0.66, "Vzz_axis": "along b", "isotope": "11B", "quadrupole_coupling_size_MHz": 2.44, "highest_NQR_line_MHz": 1.31}, "O1": {"Vzz_1e21_V_per_m2": 8.69, "asymmetry": 0.68, "isotope": "17O", "quadrupole_coupling_size_MHz": 5.38, "highest_NQR_line_MHz": 1.5}, "O2": {"Vzz_1e21_V_per_m2": 14.0, "asymmetry": 0.61, "isotope": "17O", "quadrupole_coupling_size_MHz": 8.64, "highest_NQR_line_MHz": 2.44}, "O3": {"Vzz_1e21_V_per_m2": 10.3, "asymmetry": 0.25, "isotope": "17O", "quadrupole_coupling_size_MHz": 6.39, "highest_NQR_line_MHz": 1.89}, "O4": {"Vzz_1e21_V_per_m2": 8.05, "asymmetry": 0.43, "isotope": "17O", "quadrupole_coupling_size_MHz": 4.98, "highest_NQR_line_MHz": 1.45}, "O5": {"Vzz_1e21_V_per_m2": 8.52, "asymmetry": 0.77, "isotope": "17O", "quadrupole_coupling_size_MHz": 5.27, "highest_NQR_line_MHz": 1.45}, "O6": {"Vzz_1e21_V_per_m2": 9.6, "asymmetry": 0.51, "isotope": "17O", "quadrupole_coupling_size_MHz": 5.94, "highest_NQR_line_MHz": 1.7}, "O7": {"Vzz_1e21_V_per_m2": 8.52, "asymmetry": 0.37, "isotope": "17O", "quadrupole_coupling_size_MHz": 5.27, "highest_NQR_line_MHz": 1.54}, "O8": {"Vzz_1e21_V_per_m2": 7.61, "asymmetry": 0.44, "isotope": "17O", "quadrupole_coupling_size_MHz": 4.71, "highest_NQR_line_MHz": 1.36}, "O9": {"Vzz_1e21_V_per_m2": -6.11, "asymmetry": 0.34, "isotope": "17O", "quadrupole_coupling_size_MHz": 3.78, "highest_NQR_line_MHz": 1.11}, "O10": {"Vzz_1e21_V_per_m2": 7.5, "asymmetry": 0.25, "isotope": "17O", "quadrupole_coupling_size_MHz": 4.64, "highest_NQR_line_MHz": 1.38}}}, "structure": {"cell": {"a": 6.644, "b": 8.65, "c": 14.728, "beta": 93.51}, "sites": [["Ba", "4e", -0.0003, 0.1537, 0.3934], ["Ba", "4e", 0.4542, 0.5106, 0.7205], ["H", "4e", 0.0915, 0.0207, 0.0597], ["B", "4e", 0.0389, 0.172, 0.6909], ["B", "4e", 0.0623, 0.5458, 0.3244], ["B", "4e", 0.2916, 0.7353, 0.8895], ["B", "4e", 0.332, 0.1862, 0.5771], ["B", "4e", 0.4463, 0.6926, 0.0504], ["O", "4e", 0.0622, 0.1685, 0.2197], ["O", "4e", 0.0723, 0.541, 0.6129], ["O", "4e", 0.1324, 0.0659, 0.7573], ["O", "4e", 0.1426, 0.1516, 0.5994], ["O", "4e", 0.1712, 0.6302, 0.8317], ["O", "4e", 0.2384, 0.6051, 0.376], ["O", "4e", 0.2858, 0.6905, 0.9865], ["O", "4e", 0.3598, 0.194, 0.4844], ["O", "4e", 0.4253, 0.6903, 0.1396], ["O", "4e", 0.4898, 0.2153, 0.638]], "relaxed_in": "r²SCAN", "starting_structure": "a measured one from the Crystallography Open Database"}, "ground_state": {"method": "r²SCAN", "program": "dft", "energy_above_hull_meV_per_atom": 0, "magnetic_order": "none"}, "notes_on_the_results": {"notes": ["By Löwdin's projections, B3's p orbital along the axis of Vzz holds 0.56 electrons, and the two across it 0.59 each on average; B4's p orbital along the axis of Vzz holds 0.53 electrons, and the two across it 0.62 each on average; B5's p orbital along the axis of Vzz holds 0.54 electrons, and the two across it 0.63 each on average. These counts move charge from anions to cations, so they compare only between sites with like neighbours, and to about 0.03 electron. In our tests an imbalance of under 0.2 electron followed the gradient poorly."]}, "run_times": {"this_property": ["r²SCAN single point with electric field gradients (72 atoms, 48 k-points): 30 s on 16 vCPUs (AMD EPYC).", "r²SCAN single point (72 atoms, 48 k-points): 54 s on 16 vCPUs (AMD EPYC).", "Together these used 22 vCPU-minutes."]}}